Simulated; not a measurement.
{"formula": "Zn2SeS", "space_group": "P-4m2", "property": "Pockels effect", "method": {"name": "r²SCAN perturbation theory for χ⁽²⁾, the Raman tensors, the Born charges and the vibrations at Γ, in a clamped cell at 0 K and at low optical frequency", "program": "The DFT code, with our own scripts for combining those by Veithen, Gonze and Ghosez's formula", "known_error": "In our tests on ten bulk crystals with gaps over 1.5 eV in r²SCAN, a main entry was typically 16% from the measured one and 0.6 to 1.3 times it, but three or four times off against films of AlN and GaN, and other entries were rougher."}, "notes": ["r is in Voigt's notation, with x, y and z along a, b and c. Symmetry gives the entries that aren't listed, and all change sign in the inverted crystal.", "Each largest value is over all polarisations of the light and directions of the field. The field's sense, which isn't given, is the one that makes r positive, and its parts' signs follow that.", "A field E changes the refractive index n by −n³rE/2.", "The remaining notes are on the crystal's structure and ground state.", "The gap in r²SCAN is typically 20 to 30% too narrow, by our tests."], "structure": {"cell": {"a": 3.909, "c": 5.527}, "sites": [["Zn", "2g", 0, 0.5, 0.2629], ["Se", "1a", 0, 0, 0], ["S", "1c", 0.5, 0.5, 0.5]], "relaxed_in": "r²SCAN", "starting_structure": "a calculated one from the Materials Project"}, "values": {"largest_r_pm_per_V": 2.41, "largest_n3r_pm_per_V": 34.4, "largest_n3r_over_the_permittivity_along_the_field_pm_per_V": 3.81, "of_the_largest_r": {"light_polarised": "at θ = 55° from z and φ = 0° from x", "field": "at θ = 55° from z and φ = 0° from x", "electrons_part_pm_per_V": 2.0, "ions_part_pm_per_V": 0.41, "clamped_permittivity_along_the_field": 9.04, "vibrations_that_give_most": [{"frequency_cm-1": 280, "part_pm_per_V": 0.14, "kinetic_energy": "76% on S and 21% on Zn"}, {"frequency_cm-1": 214, "part_pm_per_V": 0.13, "kinetic_energy": "50% on Se and 50% on Zn"}, {"frequency_cm-1": 286, "part_pm_per_V": 0.09, "kinetic_energy": "87% on S"}]}, "r_pm_per_V": {"r51": -2.09, "r13": -2.08}, "electrons_parts_pm_per_V": {"r51": -1.73, "r13": -1.73}, "ions_parts_pm_per_V": {"r51": -0.35, "r13": -0.35}, "refractive_indices_for_light_polarised": {"across c": 2.428, "along c": 2.426}}, "ground_state": {"method": "r²SCAN", "program": "dft", "energy_above_hull_meV_per_atom": 10, "magnetic_order": "none"}, "notes_on_the_results": {"notes": ["The electrons' response keeps r²SCAN's own gap, which is about 2.2 eV on its k-mesh, though a mesh can miss the band edges. The cell is clamped, as above its acoustic resonances, so the part that a piezoelectric strain adds is left out.", "The product n³r is largest for about the same light and field as r.", "The ratio of n³r to the clamped permittivity along the field is largest for about the same light and field as r."]}, "run_times": {"this_property": ["r²SCAN DFPT Raman tensors and χ⁽²⁾ with their ground state (4 atoms, 144 k-points, 700-point k-mesh for the density and further k-points of its own for the field's response): 36 s on 16 vCPUs (AMD EPYC).", "r²SCAN DFPT Γ-point phonons, permittivity and Born charges with their ground state (4 atoms, 245 k-points, 245-point k-mesh for the density and further k-points of its own for the field's response): 20 s on 4 vCPUs (AMD EPYC 9R45).", "Together these used 11 vCPU-minutes."]}}